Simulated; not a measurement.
{"formula": "Sc3AsP2", "space_group": "Pnma", "property": "Bader charges", "method": {"name": "r²SCAN, with Bader's analysis of the density", "program": "our DFT code", "known_error": "In our tests on over 100 crystals, our DFT code's and VASP's mean charges of an element differed by 0.01 e in the median, and by about 0.3 e at most, in perchlorates, where our DFT code's match a calculation with all the electrons."}, "notes": ["A Bader charge is not an oxidation state: in a salt it's usually smaller, and in an alloy it also counts how the atoms share the space.", "Our own script averages the atoms' charges, and gives any maximum of the density on a bond between two like atoms of a non-metal or metalloid to those atoms.", "Electrons between the atoms, as in an electride, count as an atom's unless the density has a maximum there."], "structure": {"cell": {"a": 7.597, "b": 5.372, "c": 11.39}, "sites": [["Sc", "4c", 0.1199, 0.25, 0.0858], ["Sc", "4c", 0.1251, 0.25, 0.7496], ["Sc", "4c", 0.1303, 0.25, 0.4145], ["As", "4c", 0.3744, 0.25, 0.9182], ["P", "4c", 0.375, 0.25, 0.2484], ["P", "4c", 0.3758, 0.25, 0.5837]], "relaxed_in": "r²SCAN", "starting_structure": "a calculated one from the Alexandria database"}, "values": {"mean_charges_e": {"Sc": 1.7, "As": -1.64, "P": -1.73}, "mean_basin_volumes_Å3": {"Sc": 10.7, "As": 28.7, "P": 27.7}}, "ground_state": {"method": "r²SCAN", "program": "our DFT code", "energy_above_hull_meV_per_atom": 7, "magnetic_order": "none"}, "run_times": {"this_property": ["Our DFT code, r²SCAN single point with Bader charges (24 atoms, 210 k-points): 45 s on 16 vCPUs (Intel Xeon)."]}}